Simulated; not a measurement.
{"series": "Ions by the loss of O from AsOIₙ, in the gas", "what_changes": "the number of I ligands, n", "about": "These values are gathered from the members' own records, and the series may have further members that aren't given here. A pair of members is compared in the methods that have both. The methods disagree on it if two put it in opposite orders, each by more than any stated margin, and it's otherwise too close to tell if one is within that margin. Signs are counted likewise. A percentage is null where the mean size is within the margin. Agreement between methods doesn't show that they're right.", "quantities": [{"quantity": "the threshold at 0 K of dissociative attachment, with the electron on what is lost, in eV", "methods_and_checks": ["A threshold is the least energy that an electron has to bring for the parts at rest, with no barrier or resonance calculated, and a negative one means that the step gives out energy. Single points in PySCF, in a triple-zeta basis with diffuse functions (quadruple zeta for CCSD(T)), on ωB97X-D3(BJ) structures, with a shared spin–orbit shift and, unless the value is vertical, zero-point energy. A member may never have been made. Each ion has the lowest form that any start reached. Other isomers weren't searched for, and may lie lower. Thresholds of attachment aren't checked against measurements."], "members": [{"member": "e⁻ + AsO → As + O⁻", "ωB97M-V": 3.39, "PBE0-D3(BJ)": 3.36, "r²SCAN-D4": 3.47, "B2GP-PLYP-D3(BJ)": 3.54, "CCSD(T)": 3.44}, {"member": "e⁻ + AsOI → AsI + O⁻", "ωB97M-V": 3.44, "PBE0-D3(BJ)": 3.44, "r²SCAN-D4": 3.55, "B2GP-PLYP-D3(BJ)": 3.64, "CCSD(T)": 3.63}, {"member": "e⁻ + AsOI2 → AsI2 + O⁻", "ωB97M-V": 1.88, "PBE0-D3(BJ)": 2.02, "r²SCAN-D4": 2.17, "B2GP-PLYP-D3(BJ)": 1.98, "CCSD(T)": 2.08}], "agreement": {"margin": 0.05, "all methods": {"on_each_member's_sign": {"agree": 3, "disagree": 0}, "on_each_pair's_order": {"agree": 2, "disagree": 0, "too_close_to_tell": 1}}, "PBE0-D3(BJ) against ωB97M-V": {"on_each_member's_sign": {"agree": 3, "disagree": 0}, "on_each_pair's_order": {"agree": 2, "disagree": 0, "too_close_to_tell": 1}, "mean_difference": 0.0367, "mean_absolute_difference_as_percent_of_the_mean_size": 2.0, "mean_absolute_difference_in_changes_between_members_as_percent_of_their_mean_size": 10.9}, "r²SCAN-D4 against ωB97M-V": {"on_each_member's_sign": {"agree": 3, "disagree": 0}, "on_each_pair's_order": {"agree": 2, "disagree": 0, "too_close_to_tell": 1}, "mean_difference": 0.16, "mean_absolute_difference_as_percent_of_the_mean_size": 5.5, "mean_absolute_difference_in_changes_between_members_as_percent_of_their_mean_size": 13.5}, "B2GP-PLYP-D3(BJ) against ωB97M-V": {"on_each_member's_sign": {"agree": 3, "disagree": 0}, "on_each_pair's_order": {"agree": 2, "disagree": 0, "too_close_to_tell": 1}, "mean_difference": 0.15, "mean_absolute_difference_as_percent_of_the_mean_size": 5.2, "mean_absolute_difference_in_changes_between_members_as_percent_of_their_mean_size": 6.4}, "CCSD(T) against ωB97M-V": {"on_each_member's_sign": {"agree": 3, "disagree": 0}, "on_each_pair's_order": {"agree": 2, "disagree": 0, "too_close_to_tell": 1}, "mean_difference": 0.147, "mean_absolute_difference_as_percent_of_the_mean_size": 5.1, "mean_absolute_difference_in_changes_between_members_as_percent_of_their_mean_size": 9.6}}}, {"quantity": "the threshold at 0 K of dissociative ionisation, in eV", "methods_and_checks": ["A threshold is the least energy that an electron has to bring for the parts at rest, with no barrier or resonance calculated, and a negative one means that the step gives out energy. Single points in PySCF, in a triple-zeta basis with diffuse functions (quadruple zeta for CCSD(T)), on ωB97X-D3(BJ) structures, with a shared spin–orbit shift and, unless the value is vertical, zero-point energy. A member may never have been made. Each ion has the lowest form that any start reached. Other isomers weren't searched for, and may lie lower. The check that follows covers only the members that are marked as within it. On 16 measured thresholds of dissociative ionisation (of halomethanes, three hydrides and three carbonyls), ωB97M-V is off by a mean of 0.25 eV (2.1%), which passes the limit of 3% that was set beforehand, as do its trends."], "members": [{"member": "e⁻ + AsO → As⁺ + O + 2 e⁻", "note": "One determinant may give only part of the spin–orbit lowering of the free As⁺, so thresholds that produce it may be too high.", "ωB97M-V": 14.47, "PBE0-D3(BJ)": 14.55, "r²SCAN-D4": 14.93, "B2GP-PLYP-D3(BJ)": 14.59, "CCSD(T)": 14.63}, {"member": "e⁻ + AsOI → AsI⁺ + O + 2 e⁻", "ωB97M-V": 13.33, "PBE0-D3(BJ)": 13.26, "r²SCAN-D4": 13.53, "B2GP-PLYP-D3(BJ)": 13.37, "CCSD(T)": 13.41}, {"member": "e⁻ + AsOI2 → AsI2⁺ + O + 2 e⁻", "ωB97M-V": 11.48, "PBE0-D3(BJ)": 11.44, "r²SCAN-D4": 11.68, "B2GP-PLYP-D3(BJ)": 11.32, "CCSD(T)": 11.47}], "agreement": {"margin": 0.05, "all methods": {"on_each_member's_sign": {"agree": 3, "disagree": 0}, "on_each_pair's_order": {"agree": 3, "disagree": 0}}, "PBE0-D3(BJ) against ωB97M-V": {"on_each_member's_sign": {"agree": 3, "disagree": 0}, "on_each_pair's_order": {"agree": 3, "disagree": 0}, "mean_difference": -0.01, "mean_absolute_difference_as_percent_of_the_mean_size": 0.5, "mean_absolute_difference_in_changes_between_members_as_percent_of_their_mean_size": 5.0}, "r²SCAN-D4 against ωB97M-V": {"on_each_member's_sign": {"agree": 3, "disagree": 0}, "on_each_pair's_order": {"agree": 3, "disagree": 0}, "mean_difference": 0.287, "mean_absolute_difference_as_percent_of_the_mean_size": 2.2, "mean_absolute_difference_in_changes_between_members_as_percent_of_their_mean_size": 8.7}, "B2GP-PLYP-D3(BJ) against ωB97M-V": {"on_each_member's_sign": {"agree": 3, "disagree": 0}, "on_each_pair's_order": {"agree": 3, "disagree": 0}, "mean_difference": 0.0, "mean_absolute_difference_as_percent_of_the_mean_size": 0.8, "mean_absolute_difference_in_changes_between_members_as_percent_of_their_mean_size": 9.4}, "CCSD(T) against ωB97M-V": {"on_each_member's_sign": {"agree": 3, "disagree": 0}, "on_each_pair's_order": {"agree": 3, "disagree": 0}, "mean_difference": 0.0767, "mean_absolute_difference_as_percent_of_the_mean_size": 0.6, "mean_absolute_difference_in_changes_between_members_as_percent_of_their_mean_size": 5.7}}}, {"quantity": "the threshold at 0 K of dissociative attachment, with the electron on what remains, in eV", "methods_and_checks": ["A threshold is the least energy that an electron has to bring for the parts at rest, with no barrier or resonance calculated, and a negative one means that the step gives out energy. Single points in PySCF, in a triple-zeta basis with diffuse functions (quadruple zeta for CCSD(T)), on ωB97X-D3(BJ) structures, with a shared spin–orbit shift and, unless the value is vertical, zero-point energy. A member may never have been made. Each ion has the lowest form that any start reached. Other isomers weren't searched for, and may lie lower. Thresholds of attachment aren't checked against measurements."], "members": [{"member": "e⁻ + AsO → As⁻ + O", "ωB97M-V": 4.06, "PBE0-D3(BJ)": 3.94, "r²SCAN-D4": 4.11, "B2GP-PLYP-D3(BJ)": 4.2, "CCSD(T)": 4.12}, {"member": "e⁻ + AsOI → AsI⁻ + O", "ωB97M-V": 3.38, "PBE0-D3(BJ)": 3.36, "r²SCAN-D4": 3.61, "B2GP-PLYP-D3(BJ)": 3.58, "CCSD(T)": 3.53}, {"member": "e⁻ + AsOI2 → AsI2⁻ + O", "note": "The methods disagree on the spin of AsI2⁻: the triplet is lower in PBE0-D3(BJ) and r²SCAN-D4, by up to 0.12 eV. The relaxed AsI2⁻ is taken as the singlet in every method.", "ωB97M-V": 1.24, "PBE0-D3(BJ)": 1.4, "r²SCAN-D4": 1.73, "B2GP-PLYP-D3(BJ)": 1.34, "CCSD(T)": 1.34}], "agreement": {"margin": 0.05, "all methods": {"on_each_member's_sign": {"agree": 3, "disagree": 0}, "on_each_pair's_order": {"agree": 3, "disagree": 0}}, "PBE0-D3(BJ) against ωB97M-V": {"on_each_member's_sign": {"agree": 3, "disagree": 0}, "on_each_pair's_order": {"agree": 3, "disagree": 0}, "mean_difference": 0.00667, "mean_absolute_difference_as_percent_of_the_mean_size": 3.5, "mean_absolute_difference_in_changes_between_members_as_percent_of_their_mean_size": 9.9}, "r²SCAN-D4 against ωB97M-V": {"on_each_member's_sign": {"agree": 3, "disagree": 0}, "on_each_pair's_order": {"agree": 3, "disagree": 0}, "mean_difference": 0.257, "mean_absolute_difference_as_percent_of_the_mean_size": 8.9, "mean_absolute_difference_in_changes_between_members_as_percent_of_their_mean_size": 15.6}, "B2GP-PLYP-D3(BJ) against ωB97M-V": {"on_each_member's_sign": {"agree": 3, "disagree": 0}, "on_each_pair's_order": {"agree": 3, "disagree": 0}, "mean_difference": 0.147, "mean_absolute_difference_as_percent_of_the_mean_size": 5.1, "mean_absolute_difference_in_changes_between_members_as_percent_of_their_mean_size": 3.5}, "CCSD(T) against ωB97M-V": {"on_each_member's_sign": {"agree": 3, "disagree": 0}, "on_each_pair's_order": {"agree": 3, "disagree": 0}, "mean_difference": 0.103, "mean_absolute_difference_as_percent_of_the_mean_size": 3.6, "mean_absolute_difference_in_changes_between_members_as_percent_of_their_mean_size": 3.2}}}]}